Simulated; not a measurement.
{"formula": "Ca2ZnN2", "space_group": "I4/mmm", "property": "point defect", "of": {"defect": "Al on Zn's site"}, "method": {"name": "HSE06 supercell at one k-point, with the atoms held where r²SCAN left them after a search in PBEsol, and corrected for its size", "program": "VASP 6.6.1, with our DFT code for the band gap and the permittivities, and pydefect 0.10.1 for the correction", "known_error": "Twenty donors' levels were 0.13 eV from measured ones on average, but the eight deeper than 0.1 eV were 0.3 off and the worst 1.2."}, "notes": ["Charges from +1 to −1 were calculated, in a supercell of 60 atoms whose images lie 10.1 Å apart. There, at one mean-value k-point, away from Γ, VASP relaxed nine defect structures with PBEsol, and then, with r²SCAN, the best at each charge that the defect held. A relaxation stops, often at its first step in the second functional, once it is predicted to gain under 4 meV more in the first or 8 meV in the second, and that gain is counted. One that runs out of steps may have up to 50 meV left. The size correction (after Kumagai and Oba) uses a static permittivity of 14.0 to 14.1 by axis.", "Only the nearest neighbours are listed, so longer bonds may be left out."], "caution": "Some of these results are doubtful; see the notes after them.", "structure": {"cell": {"a": 3.571, "c": 12.503}, "sites": [["Ca", "4e", 0, 0, 0.3369], ["Zn", "2a", 0, 0, 0], ["N", "4e", 0, 0, 0.1456]], "relaxed_in": "r²SCAN", "starting_structure": "a measured one from the Crystallography Open Database"}, "values": {"host_band_gap_eV": 1.65, "stable_charges": null, "transition_levels": [{"charges": "+1/-1", "above_valence_band_eV": null, "below_conduction_band_eV": null}]}, "ground_state": {"method": "r²SCAN", "program": "our DFT code", "energy_above_hull_meV_per_atom": 0, "magnetic_order": "none"}, "notes_on_the_results": {"notes": ["VASP then ran HSE06 on two of the defect's structures and on the perfect cell, with the atoms held. Those are the states that were stable in r²SCAN or might become so, and the hybrid hasn't tested any other charge. The valence-band top is the perfect cell's highest level, moved by r²SCAN's step from its k-point to the true top, and the gap of 1.6 eV is HSE06's by our DFT code.", "As the Fermi level rises through the gap, the defect's charge seems to go from +1 to −1. (+1/−1) isn't settled: at a charge of 0, the search for a trapped electron found only one that has at most a quarter of its orbital on any one atom, and whose depth this method can't give. Whatever that state's energy, the charges +1 and −1 cross 1.18 eV above the valence-band top and 0.47 eV below the conduction-band bottom, so the donor level is at least that deep. The charge of −1 may not be stable at all, since the state at a charge of 0 may lie lower.", "Counting from the valence-band top, the study from r²SCAN's energies, in the same gap, has (+1/−1) unsettled at 1.17 eV. Not all of that study's levels are settled.", "At a charge of +1, it has 2 N at 1.75 Å, where Zn had 2 N at 1.82 Å. At a charge of −1, it has 2 N at 1.81 Å, where Zn had 2 N at 1.82 Å, and lies 0.4 Å off the site.", "In r²SCAN another spin lay about as low at a charge of −1. The hybrid wasn't run with that spin, so such a charge may be more stable than it seems here.", "The remaining notes are on the crystal's structure and ground state.", "At its size, the gap in r²SCAN is typically 20 to 40% too narrow, by our tests, and can be under half the real one."]}, "run_times": {"this_property": ["Our DFT code, r²SCAN single point (5 atoms, 147 k-points): 5 s on 4 vCPUs (AMD EPYC).", "Our DFT code, HSE06 single point with band energies (5 atoms, 243 k-points, bands at 4 k-points): 34 s on 16 vCPUs (AMD EPYC).", "Our DFT code, r²SCAN single point with band energies (5 atoms, 243 k-points, bands at 4 k-points): 5 s on 4 vCPUs (AMD EPYC).", "Our DFT code, r²SCAN DFPT Γ-point phonons, permittivity and Born charges with their ground state (5 atoms, 288 k-points, further k-points of its own for the field's response): 30 s on 4 vCPUs (Intel Xeon 6975P-C).", "pydefect, finite-size charge corrections, 15 runs: 2 to 4 s each on 4 vCPUs, summing to 38 s.", "Its runs, timed or not, include those on the perfect crystal, and the semilocal search for the defect's structures."]}}